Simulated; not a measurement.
{"formula": "Pd4AuGa", "space_group": "Cmmm", "property": "Mössbauer parameters", "of": {"nucleus": "197Au"}, "method": {"name": "r²SCAN", "program": "dft", "known_error": "Those of linear gold(I) were 11 to 38% too small, and those of square-planar gold(III) up to 1.9 mm/s off, most of all where the measured one is near zero."}, "notes": ["Spin–orbit coupling is left out, which can move the gradients at and beside Au. In our tests it moved some heavy elements' by next to nothing, and Bi's in Bi₂Se₃ by over half."], "values": {"sites": {"Au": {"isomer_shift_mm_per_s": null, "quadrupole_splitting_mm_per_s": -0.9, "Vzz_1e21_V_per_m2": -8.47, "asymmetry": 0.07, "Vzz_axis": "along b"}}}, "structure": {"cell": {"a": 4.153, "b": 10.654, "c": 4.133}, "sites": [["Pd", "4i", 0, 0.3378, 0], ["Pd", "4j", 0, 0.1625, 0.5], ["Au", "2a", 0, 0, 0], ["Ga", "2c", 0.5, 0, 0.5]], "relaxed_in": "r²SCAN", "starting_structure": "a calculated one from the Alexandria database"}, "ground_state": {"method": "r²SCAN", "program": "dft", "energy_above_hull_meV_per_atom": 66, "magnetic_order": "none"}, "notes_on_the_results": {"notes": ["The parameters are for atoms at rest. Velocities are for the γ ray of 77.3 keV. The splitting has the sign of eQVzz, for the ground level's tabulated quadrupole moment Q of +547 mb (Stone, IAEA, INDC(NDS)-0833, 2021).", "At Au the isomer shift comes out as +1.47 mm/s.", "By Löwdin's projections in the DFT code, Au's d orbitals hold 9.66 electrons, and dxy + dx²−y² − (dxz + dyz)/2 − dz² is −0.03, with z along the axis of Vzz. These counts move charge from anions to cations, so they compare only between sites with like neighbours, and to about 0.03 electron. A positive imbalance makes Vzz more positive, but uneven p orbitals, which aren't counted, often outweigh it.", "The isomer shift is against a source in Pt, from the density at the nucleus by a straight line that is fitted to the measured shifts of 12 sites. It misses those by nearly a fifth of their range, so the shift isn't given as a value."]}, "run_times": {"this_property": ["r²SCAN single point with electric field gradients (6 atoms, 4,160 k-points): 1.9 min on 4 vCPUs (Intel Xeon).", "r²SCAN single point with electric field gradients on a coarser k-mesh as a check (6 atoms, 2,112 k-points): 19 s on 4 vCPUs (Intel Xeon).", "r²SCAN single point (6 atoms, 972 k-points): 32 s on 4 vCPUs (AMD EPYC).", "Together these used 11 vCPU-minutes."]}}